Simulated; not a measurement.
{"formula": "Ba3GaO4F", "space_group": "I4/mcm", "property": "refractive index and optical absorption", "method": {"name": "r²SCAN by independent particles, moved to HSE06's gap, without excitons, local fields, phonons or spin–orbit coupling", "program": "dft", "known_error": "In our tests on 54 crystals with direct gaps over 1.2 eV, it missed the refractive index measured below the gap by 3% on average, while Abbe numbers were about a quarter too high, and absorption near the edge was often only half the measured."}, "notes": ["Coordinates of k are in the reciprocal axes of the conventional cell.", "The remaining notes are on the crystal's structure and ground state.", "The gap in r²SCAN is typically 20 to 30% too narrow, by our tests."], "structure": {"cell": {"a": 7.231, "c": 11.728}, "sites": [["Ba", "4a", 0, 0, 0.25], ["Ba", "8h", 0.1687, 0.6687, 0], ["Ga", "4b", 0, 0.5, 0.25], ["O", "16l", 0.1413, 0.6413, 0.351], ["F", "4c", 0, 0, 0]], "relaxed_in": "r²SCAN", "starting_structure": "a guess, made by putting other elements into another crystal's structure, and relaxing or resizing it with learned potentials"}, "values": {"refractive_index_at_long_wavelengths": 1.86, "electronic_permittivity": 3.46, "refractive_index_at_589_nm": 1.89, "birefringence_at_long_wavelengths": 0.002, "birefringence_at_589_nm": 0.001, "abbe_number": 42, "onset_of_direct_absorption_at_1_per_μm_eV": 5.87, "onset_above_band_gap_eV": 0.2, "onset_of_direct_absorption_at_10_per_μm_eV": 6.27, "direct_absorption_at_589_nm_per_μm": 0, "efficiency_of_an_ideal_solar_cell_0.5_μm_thick_by_direct_absorption_percent": 0.0}, "ground_state": {"method": "r²SCAN", "program": "dft", "energy_above_hull_meV_per_atom": 0, "magnetic_order": "none"}, "notes_on_the_results": {"notes": ["Every transition is moved up by 0.97 eV, which makes the least direct gap 5.77 eV, as in HSE06. The band gap in HSE06 is 5.67 eV, and without phonons nothing is absorbed between the two.", "The transition across r²SCAN's least direct gap, at a point near k = (0.43, 0.43, 0), is weak: its Kane energy 2|p|²/m is 0.10 eV, as a mean over polarisations (0.00 across c and 0.29 along c). The first transition at that point whose mean Kane energy is 1 eV or more lies 0.83 eV higher.", "The polarisations' onsets lie close together: their spread, from where one reaches 1 per μm to where all do, is 0.07 eV.", "Up to 13 eV, the mean ε₂, smoothed, has peaks of 5.2 at 7.8 eV and 3.4 at 11.6 eV.", "The onsets share the error of HSE06's gap. In our tests on crystals other than halides to which it gave 4 to 6 eV, HSE06 missed 14 measured band gaps by 0.4 eV on average, nearly always too narrow, and 28 edges of absorption by as much, either way."]}, "run_times": {"this_property": ["HSE06 single point with band energies (18 atoms, 16 k-points, bands at 4 k-points): 20 s on 16 vCPUs (AMD EPYC).", "r²SCAN single point with independent-particle optics, 2 runs (18 atoms, 75 k-points): 16 s (1 k-point for the optics, 68 empty bands) and 9.2 min (92 empty bands) on 4 vCPUs (AMD EPYC).", "Together these used 43 vCPU-minutes."]}}